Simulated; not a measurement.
{"formula": "P2O5", "space_group": "Fdd2", "property": "point defect", "of": {"defect": "N on O's site", "site": ["O", "16b", 0.0709, 0.3637, 0.4746]}, "method": {"name": "HSE06 supercell at one k-point, with the atoms held where r²SCAN left them after a search in PBEsol, and corrected for its size", "program": "VASP 6.6.1, with our DFT code for the band gap and the permittivities, and pydefect 0.10.1 for the correction", "known_error": "Only two deep acceptors' levels were checked, which were 0.06 and 0.13 eV deeper than measured."}, "notes": ["Charges from +1 to −1 were calculated, in a supercell of 84 atoms whose images lie 10.6 Å apart. There, at one mean-value k-point, away from Γ, VASP relaxed twelve defect structures with PBEsol, and then, with r²SCAN, the best at each charge that the defect held. A relaxation stops, often at its first step in the second functional, once it is predicted to gain under 4 meV more in the first or 8 meV in the second, and that gain is counted. One that runs out of steps may have up to 50 meV left. The size correction (after Kumagai and Oba) uses a static permittivity of 3.5 to 5.6 by axis. Of three sites it is on the one that is lowest at a charge of −1, by 0.16 and 2.36 eV in PBEsol. Its other charges were started only there, and on another site its levels may differ.", "Each charge's spin was chosen at a k-point that splits degenerate levels, and in PBEsol unless another came close there, so a higher one may be the true one. Only the nearest neighbours are listed, so longer bonds may be left out.", "The remaining notes are on the crystal's structure and ground state.", "A real form can lie above another if it is made at high pressure or temperature. DFT can also misrank two forms, as r²SCAN puts rutile above anatase, and hcp Co above bcc.", "The gap in r²SCAN is typically 20 to 30% too narrow, by our tests."], "caution": "Some of these results are doubtful; see the notes after them.", "structure": {"cell": {"a": 8.137, "b": 16.367, "c": 5.32}, "sites": [["P", "16b", 0.0802, 0.0753, 0], ["O", "8a", 0, 0, 0.1431], ["O", "16b", 0.0709, 0.3637, 0.4746], ["O", "16b", 0.0842, 0.3062, 0.0188]], "relaxed_in": "r²SCAN", "starting_structure": "a measured one from the Crystallography Open Database"}, "values": {"host_band_gap_eV": 7.62, "stable_charges": null, "transition_levels": [{"charges": "+1/0", "above_valence_band_eV": null, "below_conduction_band_eV": null}, {"charges": "0/-1", "above_valence_band_eV": 2.5, "below_conduction_band_eV": 5.12}]}, "ground_state": {"method": "r²SCAN", "program": "our DFT code", "energy_above_hull_meV_per_atom": 7, "magnetic_order": "none"}, "notes_on_the_results": {"notes": ["VASP then ran HSE06 on three of the defect's structures and on the perfect cell, with the atoms held. Those are the states that were stable in r²SCAN or might become so, and the hybrid hasn't tested any other charge. The valence-band top is the perfect cell's highest level, moved by r²SCAN's step from its k-point to the true top, and the gap of 7.6 eV is HSE06's by our DFT code.", "The study in r²SCAN has these doubts. At a charge of +1, but for the move of the valence-band top to HSE06's, holes are bound hardly more deeply than in the perfect crystal, if at all, and may lie on the host. So that charge isn't counted. Whether a charge more positive than 0 is stable isn't known, since that turns on an energy that this method can't give. The hybrid ran only on its structures, so a level beside a charge of +1 isn't settled here either.", "As the Fermi level rises through the gap, the defect's charge seems to go from +1 to 0, then −1. (+1/0) isn't settled, and came out 0.50 eV above the valence-band top and 7.12 eV below the conduction-band bottom. (0/−1) lies 2.50 eV above the valence-band top and 5.12 eV below the conduction-band bottom.", "Counting from the valence-band top, the study from r²SCAN's energies, in the same gap, has (+1/0) at 0.77 eV; (0/−1) at 2.67 eV. Not all of that study's levels are settled.", "At a charge of −1, it has 2 P at 1.54 Å, where O had 2 P at 1.58 Å. At a charge of 0, with one unpaired electron and 55% of the atoms' spin on one N, it has 2 P at 1.59 Å, where O had 2 P at 1.58 Å. At a charge of +1, with two unpaired electrons and 56% of the atoms' spin on one N, it has 2 P at 1.66 Å, where O had 2 P at 1.58 Å.", "At a charge of +1, HSE06 leaves a force of 1.1 eV/Å, net of any in the perfect cell, on an atom, so that state might gain up to some tenths of an eV by relaxing.", "HSE06 often makes so wide a gap too narrow, by a few tenths of an eV or, in the widest, by over 2 eV, so levels may lie further from one edge or both than is given, and one just inside the true gap may be missed.", "The remaining notes are on the crystal's structure and ground state.", "The crystal lies 7 meV per atom above another structure of this formula, a measured one (COD 2003536) in space group Pnma, whose strongest bonds, judged by their lengths, form layers."]}, "run_times": {"this_property": ["Our DFT code, r²SCAN single point (14 atoms, 48 k-points): 12 s on 4 vCPUs (AMD EPYC).", "Our DFT code, HSE06 single point with band energies (14 atoms, 32 k-points, bands at 1 k-point): 31 s on 16 vCPUs (AMD EPYC).", "Our DFT code, r²SCAN single point with band energies (14 atoms, 96 k-points, bands at 4 k-points): 17 s on 4 vCPUs (AMD EPYC).", "Our DFT code, r²SCAN DFPT Γ-point phonons, permittivity and Born charges with their ground state (14 atoms, 48 k-points, further k-points of its own for the field's response): 18 s on 16 vCPUs (AMD EPYC).", "pydefect, finite-size charge corrections, 13 runs: 2 to 3 s each on 4 vCPUs, summing to 31 s.", "Its runs, timed or not, include those on the perfect crystal, and the semilocal search for the defect's structures."]}}